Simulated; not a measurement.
{"series": "Capture at the levels of Be_Ga–Ca_Ga in wurtzite GaN", "what_changes": "the charge", "about": "These values are gathered from the members' own records, and the series may have further members that aren't given here. A pair of members is compared in the methods that have both. The methods disagree on it if two put it in opposite orders, each by more than any stated margin, and it's otherwise too close to tell if one is within that margin. Signs are counted likewise. A percentage is null where the mean size is within the margin. Agreement between methods doesn't show that they're right.", "quantities": [{"quantity": "the level above the valence band, in eV", "methods_and_checks": ["DFT, in supercells of 120 to 224 sites, with the screened hybrid HSE06, r²SCAN with 1/ε∞ of exact exchange (DD-r²SCAN), the middle-range hybrid HISS and plain r²SCAN. Each has its own band edges and its own curves, along the line between the two charges' minima. A small v is a vacancy. HSE06's levels passed their lab check, missing 55 measured ones, mostly in Si, Ge and GaN, by 0.13 eV on average (10% of the gap), while HISS's and r²SCAN's failed it. HSE06's differences within a host missed by 0.14 eV, nearly their own mean size, its only three in oxides were about 0.4 eV too shallow, and no gate oxide or silicon nitride was checked."], "members": [{"member": "(+1/0)", "note": "It's outside the gap in r²SCAN.", "HSE06": 0.44, "DD-r²SCAN": 0.66, "HISS": 0.8, "r²SCAN": -0.07}, {"member": "(0/-1)", "note": "Its own record has further notes.", "HSE06": 0.84, "DD-r²SCAN": 0.8, "HISS": 1.06, "r²SCAN": 0.09}, {"member": "(-1/-2)", "note": "Its own record has further notes.", "HSE06": 1.41, "DD-r²SCAN": 1.7, "HISS": 1.8, "r²SCAN": 0.95}], "agreement": {"margin": 0.03, "all methods": {"on_each_pair's_order": {"agree": 3, "disagree": 0}}, "DD-r²SCAN against HSE06": {"on_each_member's_sign": {"agree": 3, "disagree": 0}, "on_each_pair's_order": {"agree": 3, "disagree": 0}, "mean_difference": 0.157, "mean_absolute_difference_as_percent_of_the_mean_size": 20.4, "mean_absolute_difference_in_changes_between_members_as_percent_of_their_mean_size": 34.0}, "HISS against HSE06": {"on_each_member's_sign": {"agree": 3, "disagree": 0}, "on_each_pair's_order": {"agree": 3, "disagree": 0}, "mean_difference": 0.323, "mean_absolute_difference_as_percent_of_the_mean_size": 36.1, "mean_absolute_difference_in_changes_between_members_as_percent_of_their_mean_size": 17.5}, "r²SCAN against HSE06": {"on_each_pair's_order": {"agree": 3, "disagree": 0}, "mean_difference": -0.573, "mean_absolute_difference_as_percent_of_the_mean_size": 63.9, "mean_absolute_difference_in_changes_between_members_as_percent_of_their_mean_size": 29.9}}}, {"quantity": "the mean of the two charges' relaxation energies, in eV", "methods_and_checks": ["DFT, in supercells of 120 to 224 sites, with the screened hybrid HSE06, r²SCAN with 1/ε∞ of exact exchange (DD-r²SCAN), the middle-range hybrid HISS and plain r²SCAN. Each has its own band edges and its own curves, along the line between the two charges' minima. A small v is a vacancy. These missed their lab check: 20 in HSE06, mostly in GaN, were too large by 0.17 eV on average (53% of their mean), as an offset and not a factor, though changes within a host were good to 28%."], "members": [{"member": "(+1/0)", "note": "HSE06's, DD-r²SCAN's and r²SCAN's rest on an extended curve.", "HSE06": 0.99, "DD-r²SCAN": 1.05, "HISS": 1.17}, {"member": "(0/-1)", "note": "Its own record has further notes. HSE06's, DD-r²SCAN's, HISS's and r²SCAN's rest on an extended curve. In HSE06 the relaxation energy of Be_Ga–Ca_Ga(-1) is from a calculated point that the curves leave out, where the carrier has partly spread.", "HSE06": 2.24, "DD-r²SCAN": 2.32, "HISS": 2.76}, {"member": "(-1/-2)", "note": "Its own record has further notes.", "HSE06": 0.66, "DD-r²SCAN": 0.69, "r²SCAN": 0.51}]}, {"quantity": "the classical barrier to capturing an electron, in eV, where the level is in the gap and the curves give one under 2.5", "methods_and_checks": ["DFT, in supercells of 120 to 224 sites, with the screened hybrid HSE06, r²SCAN with 1/ε∞ of exact exchange (DD-r²SCAN), the middle-range hybrid HISS and plain r²SCAN. Each has its own band edges and its own curves, along the line between the two charges' minima. A small v is a vacancy. These missed their lab check: half of 16 in HSE06 were 0.12 to 2.3 eV where the measured activation energy is under 0.09, so a high one doesn't show that the real capture is slow."], "members": [{"member": "(+1/0)"}, {"member": "(0/-1)", "note": "Its own record has further notes. HSE06's and DD-r²SCAN's rest on an extended curve. In HISS the carrier moves to other atoms on the way to the conduction band, and the curves follow it.", "DD-r²SCAN": 0.09, "HISS": 0.08}, {"member": "(-1/-2)", "note": "Its own record has further notes."}]}, {"quantity": "the classical barrier to capturing a hole, in eV, where the level is in the gap and the curves give one under 2.5", "methods_and_checks": ["DFT, in supercells of 120 to 224 sites, with the screened hybrid HSE06, r²SCAN with 1/ε∞ of exact exchange (DD-r²SCAN), the middle-range hybrid HISS and plain r²SCAN. Each has its own band edges and its own curves, along the line between the two charges' minima. A small v is a vacancy. These missed their lab check: half of 16 in HSE06 were 0.12 to 2.3 eV where the measured activation energy is under 0.09, so a high one doesn't show that the real capture is slow."], "members": [{"member": "(+1/0)", "note": "DD-r²SCAN's and HISS's rest on an extended curve.", "HSE06": 0.08, "DD-r²SCAN": 0.03, "HISS": 0.03}, {"member": "(0/-1)", "note": "Its own record has further notes. r²SCAN's rests on an extended curve."}, {"member": "(-1/-2)", "note": "Its own record has further notes. HSE06's, DD-r²SCAN's, HISS's and r²SCAN's rest on an extended curve."}]}]}